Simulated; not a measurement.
{"formula": "UTiNb2O10", "space_group": "Fddd", "property": "Seebeck coefficient against doping and temperature", "of": {"carriers": "electrons"}, "method": {"name": "Boltzmann equation at a constant relaxation time, on r²SCAN's bands with spin–orbit coupling", "program": "The DFT code and BoltzTraP2 26.3.1", "known_error": "In our only tests with gaps over 1 eV in r²SCAN, on three oxides and TiCoSb, whose gaps reach 2.2 eV, it fell short of all 14 measured coefficients, typically by a third. Our checks add no k-points between the lines that a note describes, so a value can occasionally be off by several times what they show, above all where many bands cross near an edge, as in a supercell."}, "notes": ["Each mass is that of one parabolic band with as many electrons and the same conductivity or Seebeck coefficient.", "While one sign of carrier conducts, the coefficient depends on how the relaxation time changes with energy, and not on its length. The second set of values has scattering in proportion to the density of states, which in doped crystals missed measurements by more, nearly always falling short, and sometimes had the wrong sign.", "Doping only moves the Fermi level in the static crystal's bands, which is crude at 10²¹ per cm³. Phonon drag and polarons are left out, and whether the crystal can be so doped or so heated isn't calculated.", "The remaining notes are on the crystal's structure and ground state.", "Where empty 5f levels set the gap, that in r²SCAN can be far narrower than a hybrid functional's, and we haven't tested it against measurement.", "With spin–orbit coupling a gap in r²SCAN is usually too narrow, so it needn't be nearer the real one than the gap without."], "caution": "Some of these results are doubtful; see the notes after them.", "structure": {"origin_choice": 2, "cell": {"a": 7.239, "b": 12.479, "c": 16.902}, "sites": [["U", "8a", 0.125, 0.125, 0.125], ["Ti", "8b", 0.125, 0.125, 0.625], ["Nb", "16g", 0.125, 0.125, 0.4029], ["O", "16f", 0.125, 0.3289, 0.125], ["O", "16g", 0.125, 0.125, 0.0197], ["O", "16g", 0.125, 0.125, 0.5085], ["O", "32h", 0.0746, 0.2735, 0.8744]], "relaxed_in": "r²SCAN", "starting_structure": "a calculated one from the Materials Project"}, "values": {"net_doping_per_cm3": [1e+18, 1e+19, 1e+20, 1e+21], "seebeck_coefficient_microvolt_per_K": {"300 K": [-807, -609, -410, -209], "600 K": [-833, -635, -436, -234], "900 K": [-842, -644, -445, -243]}, "seebeck_coefficient_with_scattering_by_density_of_states_microvolt_per_K": {"300 K": [-796, -597, -398, -198], "600 K": [-827, -628, -429, -228], "900 K": [-837, -639, -440, -238]}, "seebeck_coefficient_by_axis_microvolt_per_K": {"a": {"300 K": [-836, -638, -439, -238], "600 K": [-852, -653, -454, -253], "900 K": [-855, -657, -458, -256]}, "b": {"300 K": [-795, -597, -398, -195], "600 K": [-822, -623, -424, -222], "900 K": [-833, -634, -435, -233]}, "c": {"300 K": [-788, -590, -392, -198], "600 K": [-844, -645, -447, -248], "900 K": [-851, -656, -457, -256]}}, "conductivity_over_relaxation_time_1e18_per_ohm_m_s": {"300 K": [0.00046, 0.0046, 0.045, 0.41], "600 K": [0.00021, 0.0021, 0.021, 0.2], "900 K": [0.00013, 0.0013, 0.013, 0.13]}, "conductivity_over_relaxation_time_by_axis_1e18_per_ohm_m_s": {"a": {"300 K": [0.00041, 0.0041, 0.04, 0.39], "600 K": [0.00023, 0.0023, 0.023, 0.22], "900 K": [0.00016, 0.0016, 0.016, 0.15]}, "b": {"300 K": [0.00093, 0.0093, 0.092, 0.82], "600 K": [0.00039, 0.0039, 0.039, 0.36], "900 K": [0.00024, 0.0024, 0.023, 0.22]}, "c": {"300 K": [3.6e-05, 0.00036, 0.0035, 0.03], "600 K": [1.6e-05, 0.00016, 0.0016, 0.015], "900 K": [1.1e-05, 0.00011, 0.0011, 0.01]}}, "fermi_level_above_the_conduction_band_bottom_eV": {"300 K": [-0.21, -0.15, -0.09, -0.03], "600 K": [-0.46, -0.34, -0.22, -0.1], "900 K": [-0.72, -0.54, -0.36, -0.18]}, "conductivity_mass_in_electron_masses": {"300 K": [62, 62, 62, 68], "600 K": [130, 130, 130, 140], "900 K": [210, 210, 210, 220]}, "seebeck_mass_in_electron_masses": {"300 K": [11, 11, 11, 10], "600 K": [6.9, 6.9, 6.9, 6.4], "900 K": [5.0, 5.0, 4.9, 4.6]}, "highest_power_factor_over_relaxation_time_1e10_W_per_m_K2_s": {"300 K": 1.8, "600 K": 1.1, "900 K": 0.74}, "doping_at_that_power_factor_per_cm3": {"300 K": 1e+21, "600 K": 1e+21, "900 K": 1e+21}, "seebeck_coefficient_at_that_power_factor_microvolt_per_K": {"300 K": -209, "600 K": -234, "900 K": -243}, "gap_of_these_bands_eV": 2.3}, "ground_state": {"method": "r²SCAN", "program": "dft", "energy_above_hull_meV_per_atom": 0, "magnetic_order": "none"}, "notes_on_the_results": {"notes": ["Those differ slightly, which adds to the error of any difference between the runs, and can by itself fail a check.", "The electrons are so heavy that they may hop rather than move in bands, which the calculation assumes.", "The bands have a gap of 2.30 eV, against a gap of 2.51 eV without spin–orbit coupling. r²SCAN puts empty f bands too low and filled ones too high, so these results would be unreliable if the narrow f bands of U lay near a band edge, which this calculation doesn't tell.", "Within 0.3 eV of their bottom, the conduction bands have minima at Γ (one valley), at the zone-boundary point k = (0, 0, 1) (one valley, 0.02 eV higher) and at the zone-boundary point k = (0.5, 0.5, 0.5) (one valley, shared by 2 bands, 0.06 eV higher). Here k is in the reciprocal axes of the conventional cell. Valleys with a barrier of under 15 meV between them count as one. Where two bands cross, the interpolation can make the crossing look like a valley.", "The electrons are so heavy that their band is probably the f band of U, so these values are unreliable.", "The sums count the calculated bands' states within 1.2 eV of the band edges, with BoltzTraP2's limit on the Fermi function's argument (fd._FD_XMAX) set to 60. For the second set, our script finds the mean squared velocity at each energy in bins of 0.005 meV, on up to eight randomly shifted k-meshes.", "BoltzTraP2 interpolated the bands from 176 k-points that symmetry leaves distinct, and misses further points near the edges by about 1 meV. The crystal's lattice planes lie up to 8.5 Å apart, so each k-point near a band edge was put on a line of 20 across the zone, at right angles to those planes. As a check, the sums were repeated with lines of half as many, and with a Fourier series that is smoother from one line to the next, each time with other random shifts. That changes the given tables of Seebeck coefficients and conductivities by 4% or less, with a coefficient's size taken as at least 86 μV/K and at most 500.", "The values without an axis are for grains of all orientations side by side. It can conduct under 5% as well along c as it does at best, so the coefficient there is of little use.", "The highest power factor is sought among the dopings of 10¹⁷ to 10²¹ per cm³ that give the coefficient the carriers' own sign, and leave the Fermi level within 0.5 eV of the gap. At 300, 600 and 900 K it is still rising at one of those limits."]}, "run_times": {"this_property": ["r²SCAN+SOC single point with band energies, 2 runs (28 atoms, 32 k-points): 26 s (bands at 46 k-points) and 56 s (bands at 27 k-points) on 16 vCPUs.", "r²SCAN+SOC single point with band energies (28 atoms, 32 k-points, bands at 137 k-points): 19 min on 16 vCPUs (Intel Xeon).", "BoltzTraP2, band interpolation and Boltzmann transport, 3 runs (28 atoms, 25 bands): from 28 s (92 irreducible k-points) to 35 s (176 irreducible k-points) on 4 vCPUs (AMD EPYC), summing to 96 s.", "BoltzTraP2, band interpolation and search for valleys (28 atoms, 25 bands, 45 irreducible k-points): 3 s on 4 vCPUs (AMD EPYC).", "Together these used 5.6 vCPU-hours."]}}